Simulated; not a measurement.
{"formula": "Sc5Ga4Al", "space_group": "P4/mmm", "property": "electric field gradients and quadrupole couplings", "method": {"name": "r²SCAN", "program": "dft", "known_error": "In our tests on 74 crystals, 83 quadrupole couplings of various elements lay typically 10% from the measured ones, and within 25% four times in five, though small ones can be far off."}, "notes": ["The gradients are for atoms at rest. Vzz is the tensor's principal value of largest size. A coupling is the size of eQVzz/h, for the isotope's tabulated quadrupole moment Q (Stone, IAEA, INDC(NDS)-0833, 2021). A site's number counts its element's sites in the structure's order."], "caution": "Some of these results are doubtful; see the notes after them.", "values": {"sites": {"Sc1": {"Vzz_1e21_V_per_m2": -0.05, "asymmetry": 0.0, "isotope": "45Sc", "quadrupole_coupling_size_MHz": 0.262, "highest_NQR_line_MHz": 0.056}, "Sc2": {"Vzz_1e21_V_per_m2": -0.05, "asymmetry": 0.0, "isotope": "45Sc", "quadrupole_coupling_size_MHz": 0.289, "highest_NQR_line_MHz": 0.062}, "Sc3": {"Vzz_1e21_V_per_m2": 0.08, "asymmetry": 0.0, "isotope": "45Sc", "quadrupole_coupling_size_MHz": 0.41, "highest_NQR_line_MHz": 0.088}, "Ga1": {"Vzz_1e21_V_per_m2": -0.01}, "Ga2": {"Vzz_1e21_V_per_m2": -0.12, "asymmetry": 0.0, "isotope": "69Ga", "quadrupole_coupling_size_MHz": 0.512, "highest_NQR_line_MHz": 0.256}, "Al": {"Vzz_1e21_V_per_m2": 0.1, "asymmetry": 0.0, "Vzz_axis": "along c", "isotope": "27Al", "quadrupole_coupling_size_MHz": 0.345, "highest_NQR_line_MHz": 0.103}}}, "structure": {"cell": {"a": 3.343, "c": 16.747}, "sites": [["Sc", "1a", 0, 0, 0], ["Sc", "2g", 0, 0, 0.1994], ["Sc", "2g", 0, 0, 0.3974], ["Ga", "2h", 0.5, 0.5, 0.0997], ["Ga", "2h", 0.5, 0.5, 0.2992], ["Al", "1d", 0.5, 0.5, 0.5]], "relaxed_in": "r²SCAN", "starting_structure": "a calculated one from the Alexandria database"}, "ground_state": {"method": "r²SCAN", "program": "dft", "energy_above_hull_meV_per_atom": 55, "magnetic_order": "none"}, "notes_on_the_results": {"notes": ["At Al, a coarser mesh of k-points changes the gradient by 5%.", "By Löwdin's projections, Al's p orbital along the axis of Vzz holds 0.81 electrons, and the two across it 0.83 each on average. These counts move charge from anions to cations, so they compare only between sites with like neighbours, and to about 0.03 electron. In our tests an imbalance of under 0.2 electron followed the gradient poorly.", "At Sc1, Sc2, Sc3, Ga1 and Ga2, a coarser mesh of k-points may change the gradient by up to a quarter, or by 0.04 × 10²¹ V/m² where it is small.", "At Ga1 the asymmetry comes out as 0.00, and 69Ga's coupling and highest NQR line as 0.036 and 0.018 MHz. Only Vzz is given as a value, and it shows only that the gradient is near zero, since in a metal so small a one may be mostly the k-mesh's noise."]}, "run_times": {"this_property": ["r²SCAN single point with electric field gradients, 2 runs (10 atoms): 10 s (1,024 k-points) and 13 s (2,166 k-points) on 16 vCPUs (AMD EPYC).", "r²SCAN single point (10 atoms, 484 k-points): 21 s on 4 vCPUs (AMD EPYC).", "Together these used 7.5 vCPU-minutes."]}}